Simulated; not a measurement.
{"formula": "Ba2CdNpO6", "space_group": "P2_1/c", "property": "effective masses", "method": {"name": "r²SCAN without spin–orbit coupling or phonons, as the bare bands' conductivity masses, averaged over each edge's carriers at 300 K", "program": "The DFT code and BoltzTraP2 26.3.1"}, "notes": ["A carrier's mass is the harmonic mean over directions.", "The distance to the next band is the least at one k-point, among the states within 0.1 eV of the edge.", "The moments are held in their order, which a real crystal may have lost at 300 K. Another order, even of nearly the same energy, can halve or double a heavy mass.", "Values are capped at 50 mₑ. A heavier mass is only rough, and the interpolation's noise can make it far too light.", "In reality an actinide's 5f bands are much changed by spin–orbit coupling and by correlation, which are left out, so the figures for any edge that is made of them are only a rough guide.", "Coordinates of k are in the reciprocal axes of the conventional cell.", "The remaining notes are on the crystal's structure and ground state.", "A partly filled 5f shell has several states in r²SCAN, and a calculation can end in one that is up to 0.1 eV per atom above the lowest, with another gap and another ranking of the magnetic orders.", "The ground state's moments on neptunium are the spins alone, without the orbital moments that spin–orbit coupling brings. The real moments on neptunium, and their order, may be quite different, or they may vanish.", "r²SCAN puts the filled 5f levels of neptunium too high and the empty ones too low, so the real gap may be much wider than r²SCAN's, as it was by 1.5 to 2 eV in our tests of three dioxides.", "With spin–orbit coupling a gap in r²SCAN is usually too narrow, so it needn't be nearer the real one than the gap without.", "r²SCAN can choose the wrong magnetic order, or give one to a crystal that really has none."], "caution": "Some of these results are doubtful; see the notes after them.", "values": {"electron_mass_mₑ": 16, "electron_masses_by_direction_mₑ": {"at 5° from a": 11, "along b": 14, "at 5° from the normal to the ab plane": 30}, "electron_density_of_states_mass_mₑ": 11, "effective_density_of_conduction_states_at_300_K_per_cm3": 9.4e+20, "conduction_bottom_at": "zone-boundary point k = (0, 0.5, 0.5)", "distance_to_the_next_conduction_band_of_its_spin_eV": 0.0, "hole_mass_mₑ": "over 50", "hole_masses_by_direction_mₑ": {"along b": "over 50", "at 15° from a": "over 50", "at 15° from the normal to the ab plane": "over 50"}, "hole_density_of_states_mass_mₑ": 35, "effective_density_of_valence_states_at_300_K_per_cm3": 5.3e+21, "valence_top_at": "zone-boundary point k = (0.5, 0.5, 0)", "distance_to_the_next_valence_band_of_its_spin_eV": 0.26}, "structure": {"cell": {"a": 6.121, "b": 6.059, "c": 10.522, "beta": 125.47}, "sites": [["Ba", "4e", 0.2531, 0.0111, 0.7494], ["Cd", "2a", 0, 0, 0], ["Np", "2d", 0.5, 0, 0.5], ["O", "4e", 0.2016, 0.0061, 0.2636], ["O", "4e", 0.2812, 0.7226, 0.0323], ["O", "4e", 0.3133, 0.2463, 0.0336]], "relaxed_in": "r²SCAN", "starting_structure": "a calculated one from the Alexandria database"}, "ground_state": {"method": "r²SCAN", "program": "dft", "energy_above_hull_meV_per_atom": 0, "magnetic_order": "antiferromagnetic"}, "notes_on_the_results": {"notes": ["The valence band comes within 0.02 eV of its top at the zone-boundary point k = (0, 0.5, 0.5) too.", "Holes, whose edge lies at the zone-boundary point k = (0.5, 0.5, 0): 3500 mₑ along b, 4600 at 15° from a and 5300 at 15° from the normal to the ab plane, with a harmonic mean of 4400. Their band comes within 0.02 eV of that edge at the zone-boundary point k = (0, 0.5, 0.5), where the gap counts as direct. Their density-of-states mass, with all bands and valleys, is 35.5 mₑ. At the edge's own wavevector, the next band of its spin lies 0.75 eV lower. Among the states within 0.1 eV of the edge, that vertical distance falls to about 0.26 eV."], "on_the_method": {"known_error": "We have no test on magnets or on bands as narrow as its electrons' and holes', whose masses depend strongly on the functional, and whose real carriers often hop as small polarons."}}, "run_times": {"this_property": ["r²SCAN single point with band energies, 4 runs (20 atoms, 108 k-points, spin-polarised): from 91 s (bands at 101 k-points) to 4.0 min (bands at 302 k-points) on 16 vCPUs, summing to 9.4 min.", "BoltzTraP2, band interpolation and Boltzmann transport (20 atoms, 26 bands, 363 irreducible k-points): 7 s on 4 vCPUs (AMD EPYC).", "Together these used 2.5 vCPU-hours."]}}